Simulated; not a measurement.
{"formula": "Mn3GeCl8", "space_group": "R-3m", "property": "one free layer's structure and bands, and the energy to peel it off the crystal", "method": {"name": "r²SCAN+U+rVV10 (U = 1.7 eV on Mn), with HSE06 for the gap that is marked so", "program": "dft", "known_error": "Layers with moments or a Hubbard U are all but untested against measurement, and in our tests of r²SCAN+rVV10 on others its exfoliation energies lay within the wide scatter of measurements for three crystals and 35% under the one measurement for a fourth, the gaps of 11 monolayers were on average a fifth narrower than tunnelling spectra give on a substrate (which itself narrows them), and the ionisation energies of three dichalcogenides were within 0.15 eV of the usual values on a substrate, so that with the narrow gaps their affinities came out 0.4 to 0.6 eV too large, while wide-gap BN's ionisation energy was 1.5 eV too small. Those tests were all without HSE06."}, "notes": ["The layer's gap and levels depend on the Hubbard U, and on the program: in our tests on three such layers, two programs' gaps differed by 0.03 to 0.5 eV.", "The layer's values leave out spin–orbit coupling.", "The free layer keeps the order of spins that it has within the crystal, though the crystal as a whole is antiferromagnetic, and no other was tried.", "The shortest contact between the crystal's layers is Cl–Cl.", "The layer was relaxed with about 14 Å of vacuum between its images, keeping its symmetry, and wasn't tested for distortions or unstable vibrations. Its cell is converged to about 0.3% by its stress, with any steps made between relaxations in fixed cells.", "The space group and the ground state are the bulk crystal's, as are the sizes of the errors in the later notes, though their warnings about the method hold for the layer too.", "The remaining notes are on the crystal's structure and ground state.", "In our tests on five chlorides and bromides, the gap in r²SCAN with a U was up to 1.5 eV too narrow.", "r²SCAN+U+rVV10 can choose the wrong magnetic order, or give one to a crystal that really has none."], "caution": "Some of these results are doubtful; see the notes after them.", "structure": {"free_layer": {"layer_group_in_its_standard_setting": "p-3m1", "cell": {"a": 7.477, "b": 7.477, "gamma": 120.0}, "columns": ["element", "x", "y", "height_Å", "moment_within_its_sphere_μB"], "atoms": [["Mn", 0.0, 0.5, 0.0, 4.51], ["Mn", 0.5, 0.0, 0.0, 4.51], ["Mn", 0.5, 0.5, 0.0, 4.51], ["Ge", 0.0, 0.0, 0.0, 0.0], ["Cl", 0.3461, 0.1731, -1.419, 0.05], ["Cl", 0.8269, 0.1731, -1.419, 0.05], ["Cl", 0.8269, 0.6539, -1.419, 0.05], ["Cl", 0.3333, 0.6667, -1.384, 0.07], ["Cl", 0.6667, 0.3333, 1.384, 0.07], ["Cl", 0.1731, 0.3461, 1.419, 0.05], ["Cl", 0.1731, 0.8269, 1.419, 0.05], ["Cl", 0.6539, 0.8269, 1.419, 0.05]], "relaxed_in": "r²SCAN+U+rVV10 (U = 1.7 eV on Mn)"}, "bulk_crystal": {"cell": {"a": 7.492, "c": 17.425}, "sites": [["Mn", "9d", 0.5, 0, 0.5], ["Ge", "3b", 0, 0, 0.5], ["Cl", "6c", 0, 0, 0.2461], ["Cl", "18h", 0.1603, 0.8397, 0.0859]], "relaxed_in": "r²SCAN+U+rVV10 (U = 1.7 eV on Mn)", "starting_structure": "a calculated one from the Alexandria database"}}, "values": {"exfoliation_energy_meV_per_Å2": 12.1, "exfoliation_energy_meV_per_atom": 49, "layer_band_gap_eV": 3.69, "layer_gap_is_direct": false, "layer_least_direct_gap_within_one_spin_eV": 3.95, "layer_valence_top_at": "K", "layer_conduction_bottom_at": "Γ", "layer_band_gap_hse06_eV": 4.34, "layer_ionisation_energy_eV": 6.92, "layer_electron_affinity_eV": 3.23, "layer_magnetic_order": "ferromagnetic", "layer_net_moment_μB_per_formula_unit": 15.0, "layer_thickness_between_outermost_nuclei_Å": 2.84, "layer_strain_when_freed_percent": -0.2, "layer_spacing_in_the_crystal_Å": 5.81, "shortest_contact_between_layers_Å": 3.65}, "ground_state": {"method": "r²SCAN+U+rVV10", "program": "dft", "energy_above_hull_meV_per_atom": 26, "magnetic_order": "antiferromagnetic"}, "notes_on_the_results": {"notes": ["The edges of the layer's gap belong to opposite spins.", "Where the edges lie is less sure than the gap, since other valleys may come close.", "In HSE06, by the DFT code, at the same positions and without spin–orbit coupling, the layer's gap is 4.34 eV. The crystal's gap in HSE06 is 4.34 eV.", "The remaining notes are on the crystal's structure and ground state.", "The crystal's relaxation began in space group C2/m with 12 atoms in the primitive cell, and ended within 0.03 Å of the higher symmetry of space group R-3m."]}, "run_times": {"this_property": ["r²SCAN+U+rVV10 single point, 6 runs (24 atoms, 3×3×3 k-mesh, spin-polarised): 8 to 24 s each on 16 vCPUs (AMD EPYC), summing to 1.8 min.", "r²SCAN+U+rVV10 single point, 2 runs (12 atoms, 9 k-points, spin-polarised, cell with vacuum): 15 to 16 s each on 4 vCPUs (AMD EPYC).", "r²SCAN+U+rVV10 relaxation in a fixed cell, 3 runs (12 atoms, 9 k-points, spin-polarised, cell with vacuum, 3 steps): 9 to 10 s each on 16 vCPUs (AMD EPYC), summing to 29 s.", "r²SCAN+U+rVV10 single point with band energies, 2 runs (12 atoms, 9 k-points, spin-polarised, cell with vacuum): 12 s (bands at 15 k-points) and 13 s (bands at 14 k-points) on 16 vCPUs (AMD EPYC).", "HSE06 single point with band energies, 2 runs (spin-polarised): 51 s (12 atoms, 9 k-points, bands at 3 k-points, cell with vacuum) and 66 s (24 atoms, 15 k-points, bands at 5 k-points) on 16 vCPUs (AMD EPYC).", "Together these used 77 vCPU-minutes."]}}